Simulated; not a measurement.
{"formula": "VCl3", "space_group": "R-3", "property": "relaxed structure and ground state", "method": {"name": "LDA", "program": "dft", "in_general": "The crystal is relaxed with density functional theory in a plane-wave PAW code, using LDA, the local density approximation, with spin. DFT starts from a learned potential's guess (PET-MAD or PET-OMat) where that lies near the starting structure, and from the starting structure too where the guess goes far. A few collinear magnetic orders are tried wherever a moment survives, and the relaxation keeps the starting symmetry unless such an order lowers it. All this is at 0 K, for perfectly ordered crystals, without zero-point energy, spin–orbit coupling, a Hubbard U or long-range dispersion forces.", "caveats": ["The ground state's runs didn't search the filling of the open d or f shell, so a state of lower energy, perhaps with a gap, may have been missed.", "Its PAW files were made for PBE, and in tests two programs' LDA formation energies typically differed by 0.01 eV per atom, and by 0.02 in oxides."]}, "caution": "Some of these results are doubtful; see the notes after them.", "values": {"volume_Å3_per_atom": 20.23, "density_g_per_cm3": 3.23, "formation_energy_eV_per_atom": -1.439, "band_gap_eV": 0.0, "magnetic_order": "ferromagnetic", "net_spin_moment_μB_per_formula_unit": 2.0, "largest_atomic_spin_moment_μB": 1.6}, "structure": {"cell": {"a": 5.783, "c": 16.763}, "sites": [["V", "6c", 0, 0, 0.1667], ["Cl", "18f", 0.0002, 0.344, 0.42]], "relaxed_in": "LDA", "starting_structure": "a measured one from the Crystallography Open Database", "before_relaxation": {"space_group": "R-3", "cell": {"a": 6.012, "c": 17.34}, "sites": [["V", "6c", 0, 0, 0.1667], ["Cl", "18f", 0, 0.3333, 0.422]]}}, "measured": ["Measured at an unlisted temperature: a = 6.012 Å and c = 17.340 Å (Klemm and Krose, Zeitschrift für anorganische und allgemeine Chemie 253, 218, 1947; COD 1536707). Cells that old were often given in kX units, and so may be 0.2% too short. The relaxed volume is 10.6% smaller. In the measured cell, the relaxed fractional coordinates put every atom within 0.08 Å of its measured place."], "notes_on_the_results": {"notes": ["Relaxed VCl₃: space group R-3, 8 atoms in the primitive cell, 20.23 Å³ per atom, 3.23 g/cm³", "Neighbours: V has 6 Cl at 2.32 Å [VCl₆ octahedron]. Cl has 2 V at 2.32 Å (92° apart). The shortest V–V distance is 3.34 Å.", "The strongest bonds, judged by their lengths, form layers, and the shortest contact between those is Cl–Cl at 3.47 Å.", "DFT ends in this structure both from the starting structure and from a learned potential's guess.", "Formation energy: −1.439 eV per atom, from bcc V (space group Im-3m) and Cl₂ molecules.", "Magnetism: ferromagnetic, with a net moment of 2.00 μB per formula unit (μ₀M = 0.288 T). The moments within atomic spheres, whose radii are about 0.4 of each atom's shortest bond and so grow with it, are V 1.60 μB.", "This is the lowest state found from 14 collinear starts. On the structure relaxed from parallel spins, rougher runs with fewer k-points give the states these energies in meV per V, by the share of V–V pairs that are opposed: parallel, 0; none at 3.34 Å, all at 5.59 Å and all at 6.51 Å, +5.6; 1/3 at 3.34 Å, none at 5.59 Å and 4/9 at 6.51 Å, +26; 1/3 at 3.34 Å, none at 5.59 Å and 1/3 at 6.51 Å, +27; all at 3.34 Å, all at 5.59 Å and 1/3 at 6.51 Å, +100. With each relaxed and with the full k-points, the best other state lies 5.4 meV per V higher. The list leaves out further states, from +27 up.", "The V ions lie on a symmetry axis with their d level partly filled. Uniform strains that split it led to no clearly lower state, but no run started from a Jahn–Teller distortion that alternates from ion to ion. So LDA could have missed a gap that needs such a distortion, or an order of the orbitals or charges.", "Band gap (LDA): none, so it is a metal. The density of states at the Fermi level, averaged over about 0.1 eV, is 0.79 per eV per atom. Its spin polarisation is 100%, in favour of the majority spin. It is a half-metal: the minority spin has a gap of 2.68 eV, with the Fermi level 2.05 eV above the gap's lower edge."]}, "run_times": {"this_calculation": ["LDA single point, 13 runs: from 5 s (8 atoms, 4×4×4 k-mesh, spin-polarised) to 15 s (8 atoms, 81 k-points, spin-polarised, light settings) on 4 vCPUs (Intel Xeon), summing to 2.1 min.", "LDA single point, 5 runs (spin-polarised, light settings): from 4 s (16 atoms, 64 k-points) to 15 s (32 atoms, 32 k-points) on 16 vCPUs, summing to 36 s.", "LDA relaxation, 9 runs (spin-polarised): from 4 s (8 atoms, 245 k-points, 2 steps) to 1.9 min (32 atoms, 216 k-points, 2 steps) on 16 vCPUs, summing to 4.5 min.", "LDA relaxation (8 atoms, 98 k-points, spin-polarised, 5 steps): 10 s on 4 vCPUs (Intel Xeon).", "LDA single point with band energies, 2 runs (8 atoms, 864 k-points, spin-polarised): 8 s (bands at 10 k-points) and 15 s (bands at 266 k-points) on 16 vCPUs.", "Together these used 96 vCPU-minutes."]}}